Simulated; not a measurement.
{"formula": "Y", "space_group": "P6_3/mmc", "property": "formation and cohesive energy", "units": {"cohesive energy": "eV per atom"}, "notes": ["The measured volume is a single paper's, mostly at room temperature, and other papers' can differ from it by 1 or 2%.", "These energies are for 0 K, without zero-point motion, and without spin–orbit coupling unless their method names it.", "The starting structure is a measured one from the Crystallography Open Database, with 2 atoms in the primitive cell.", "Each ground state has the lowest of a few collinear magnetic orders, which needn't be the real crystal's.", "A method without structure_from relaxed the crystal itself. Its time sums all of its runs on this crystal, with any search of magnetic orders. A method with structure_from starts from that ground state, whose runs its time leaves out, and so does one with relaxed_again_from, which then relaxes the crystal by its own method. Runs on elements and free atoms, which many crystals share, are mostly left out too. Machines differ, so like runs' times can differ severalfold. K-points are counted before symmetry."], "calculated": {"meta-GGAs": [{"method": "r²SCAN", "program": "our DFT code", "values": {"cohesive energy": 4.12}, "volume_above_measured_percent": 2.2, "magnetic_order": "ferromagnetic", "vCPU_hours": 0.7, "longest_run": "Our DFT code, r²SCAN single point (4 atoms, 504 k-points, spin-polarised, light settings): 84 s on 4 vCPUs (Intel Xeon)"}, {"method": "r²SCAN", "program": "VASP 6.6.1", "values": {"cohesive energy": 4.13}, "volume_above_measured_percent": 2.4, "magnetic_order": "ferromagnetic"}, {"method": "r²SCAN+rVV10", "program": "our DFT code", "values": {"cohesive energy": 4.34}, "volume_above_measured_percent": 0.9, "magnetic_order": "ferromagnetic", "vCPU_hours": 1.0, "longest_run": "Our DFT code, r²SCAN+rVV10 single point (8 atoms, 288 k-points, spin-polarised, light settings): 82 s on 16 vCPUs (AMD EPYC)"}]}, "without_a_value": [{"methods": ["AM05 in VASP"], "why": "Our set-up doesn't run it."}, {"methods": ["optB88-vdW in VASP"], "why": "Our set-up doesn't run it."}, {"methods": ["OFR2 in VASP"], "why": "Our set-up doesn't run it."}]}